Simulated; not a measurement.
{"formula": "CsFeIrO6", "space_group": "P312", "property": "magnetic ordering temperature, exchange couplings and magnons", "method": {"name": "r²SCAN linear response, with a classical Monte Carlo", "program": "The DFT code and UppASD 6.0.2", "known_error": "For each of ten metals of 3d elements in our tests, it gave too high an ordering temperature, by a factor of up to two, and for SrFeO₃ by four."}, "notes": ["These values belong to the calculated collinear order, which may well not be the real one, and another order would have others.", "The spins are turned slightly, with all the electrons free to relax, and the energy is mapped on E = −Σ J e·e over pairs of unit vectors, so a positive J favours parallel spins.", "The response is on a k-mesh of 324 points, with 192 empty bands and a smearing of 0.1 eV.", "The response leaves out the U with which the crystal was relaxed.", "The model leaves out anisotropy, which can hold a collinear order against a small gain.", "The Curie–Weiss temperature is much rougher than an ordering temperature, and can have the wrong sign where couplings compete.", "A coupling's neighbours are the number of such pairs that an atom of its first site has, on average.", "The values leave out spin–orbit coupling.", "The remaining notes are on the crystal's structure and ground state.", "r²SCAN+U can choose the wrong magnetic order, or give one to a crystal that really has none."], "caution": "Some of these results are doubtful; see the notes after them.", "values": {"neel_temperature_K": null, "mean_field_temperature_K": 536, "curie_weiss_temperature_K": 536, "model_keeps_the_order": false, "magnon_bandwidth_meV": null, "mean_spins_with_what_they_induce_μB": {"Fe": 2.62}, "chief_couplings": [{"pair": "Fe–Fe", "distance_Å": 5.26, "neighbours": 6, "spins": "parallel", "J_meV": 23.0}, {"pair": "Fe–Fe", "distance_Å": 6.47, "neighbours": 2, "spins": "opposed", "J_meV": 0.16}, {"pair": "Fe–Fe", "distance_Å": 8.34, "neighbours": 6, "spins": "opposed", "J_meV": -0.07}, {"pair": "Fe–Fe", "distance_Å": 8.34, "neighbours": 6, "spins": "opposed", "J_meV": 0.07}]}, "structure": {"cell": {"a": 5.264, "c": 6.471}, "sites": [["Cs", "1a", 0, 0, 0], ["Fe", "1d", "1/3", "2/3", 0.5], ["Ir", "1f", "2/3", "1/3", 0.5], ["O", "6l", 0.426, 0.0159, 0.6707]], "relaxed_in": "r²SCAN+U (U = 2.5 eV on Fe)", "starting_structure": "a calculated one from the Alexandria database"}, "ground_state": {"method": "r²SCAN+U", "program": "dft", "energy_above_hull_meV_per_atom": 141, "magnetic_order": "antiferromagnetic", "kind_of_order_is_decided_in_this_method": false}, "notes_on_the_results": {"notes": ["An oxide or a halide without a gap is often a false metal, whose couplings can be far from the real crystal's.", "In this calculation it is a metal. The moment on Ir (0.42 μB) counts as induced, and not as a spin.", "All of one atom's couplings add up to: Fe +138 meV. In such a sum each counts as positive where it favours this order. The model fades them out between 7 and 14 Å, and each sum is of the faded ones, though the chief couplings are given whole. In the model, parallel spins lie 0.31 meV per spin below this order, with the structure held.", "Cooled in UppASD, the model ends in another collinear order, 0.31 meV per spin below this order. That gain is 0.4% of the cooled state's energy. In that state the Fe–Fe pairs at 6.47 Å that are opposed in this order have a mean cosine of +1.00, and the Fe–Fe pairs at 8.34 Å that are opposed in this order have a mean cosine of +1.00.", "In a classical Monte Carlo (UppASD) the cooled state orders at 268 K, against 536 K in mean field. Since that state isn't the collinear order that was calculated, only the mean-field figure, which is nearly the same for both, is given as a value. In one direction its order has next to no stiffness, since its layers or chains are hardly coupled or since couplings cancel, and a lone layer or chain of such spins never quite orders. So the Monte Carlo's figure is only an estimate: the temperature at which the order spreads across the finite sample that was simulated, or across one of its layers. Whether and where the real crystal orders would depend on its anisotropy and on quantum fluctuations, which are left out.", "The remaining notes are on the crystal's structure and ground state.", "The magnetic order is undecided, since the lowest states are too close to rank with confidence.", "The crystal comes out as a metal with its U, which suits insulators: a U favours moments, and an order of charges or orbitals that would open a gap can be missed.", "Spin–orbit coupling takes the ground state's density of states at the Fermi level from 0.24 to 0.32 per eV per atom."]}, "run_times": {"this_property": ["r²SCAN single point (18 atoms, 75 k-points, spin-polarised, light settings): 85 s on 4 vCPUs (Intel Xeon).", "r²SCAN single point with exchange couplings (18 atoms, 324 k-points, spin-polarised): 33 min on 16 vCPUs (Intel Xeon).", "UppASD, classical Heisenberg Monte Carlo temperature scan with the model's ground state (2 spins and 82 couplings per cell, supercells of some thousands of spins): 61 s on 16 vCPUs (AMD EPYC).", "Together these used 9.2 vCPU-hours."]}}